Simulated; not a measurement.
{"formula": "CaTiO3", "space_group": "Pm-3m", "property": "orbital make-up of the electronic states", "method": {"name": "r²SCAN, with Löwdin's projections of the states", "program": "our DFT code", "known_error": "In our tests on 61 crystals, our DFT code and VASP agreed within 0.05 eV on a centre and 1 point on a share nine times in ten, but another choice of orbitals often changes a share by 10 to 60% of itself, and typically moves a centre by 0.1 eV, or by 0.3 for an early metal's d and 0.7 for a metal's p."}, "notes": ["Our DFT code projects the states on free atoms' orbitals, made orthogonal by Löwdin's method, and our own script averages over energy, so counts and shares are approximate.", "A shell's centre is the mean energy of the middle 80% of its filled states, over all its element's atoms, and its marks are the means around their 10% and 90% points. Its count includes its share of the bonds, so a formally empty shell has one too.", "What a shell has below the lowest energy that is counted, as in the 2s bands of N, O and F, is left out, so its count can be short.", "Energies are from the valence-band top, and states are counted down to −12 eV. A shell may have gaps between its marks, so its centre is a mean and needn't be a level. Weight in a distant band can pull a mark far out, and the centre too.", "The shares of the highest filled and the lowest empty state are means over any states that are degenerate with them. Those within 0.3 eV can differ, since a flatter band nearby can outweigh that state.", "The rest of the states lies in shells that aren't named, such as most elements' outer s, or in no orbital, as between the atoms. Most metals' empty p shells aren't projected on, so their neighbours' counts and shares take in part of that weight.", "The empty d shell of Ca is projected on for the shares, and not for the counts.", "The d shell of Ca is wide enough to take in part of the neighbours' states, so its weight in the filled states can be too high.", "The remaining notes are on the crystal's structure and ground state.", "The gap in r²SCAN is typically 20 to 30% too narrow, by our tests."], "structure": {"cell": {"a": 3.852}, "sites": [["Ca", "1a", 0, 0, 0], ["Ti", "1b", 0.5, 0.5, 0.5], ["O", "3c", 0, 0.5, 0.5]], "relaxed_in": "r²SCAN", "starting_structure": "a calculated one from the Materials Project"}, "values": {"filled_shells": {"Ti 3d": {"electrons_per_atom": 2.0, "centre_eV": -3.67, "lower_mark_eV": -4.6, "upper_mark_eV": -1.9}, "O 2p": {"electrons_per_atom": 5.1, "centre_eV": -2.49, "lower_mark_eV": -4.4, "upper_mark_eV": -0.7}}, "shares_within_0.3_eV_of_the_valence_band_top_percent": {"O 2p": 98, "Ca 3d": 2, "the rest": 1}, "shares_within_0.3_eV_of_the_conduction_band_bottom_percent": {"Ti 3d": 94, "Ca 3d": 3, "O 2p": 3}, "shares_of_the_highest_filled_state_percent": {"O 2p": 99, "the rest": 1}, "shares_of_the_lowest_empty_state_percent": {"Ti 3d": 94, "Ca 3d": 5}}, "ground_state": {"method": "r²SCAN", "program": "our DFT code", "energy_above_hull_meV_per_atom": 66, "magnetic_order": "none"}, "notes_on_the_results": {"notes": ["The remaining notes are on the crystal's structure and ground state.", "The crystal lies 66 meV per atom above another structure of this formula, a measured one (COD 1567488) in space group Pnma."]}, "run_times": {"this_property": ["Our DFT code, r²SCAN single point with density of states, 2 runs (5 atoms, 7×7×7 k-mesh, 15×15×15 k-mesh for the density of states): 6 to 7 s each on 4 vCPUs (AMD EPYC).", "Of these, the runs added for the analysis of the shells used 24 vCPU-seconds.", "Of these, the runs added for the analysis of the band edges used 28 vCPU-seconds."]}}